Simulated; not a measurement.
{"formula": "NbV2W2", "space_group": "R-3m", "property": "relaxed structure and formation energy", "method": {"name": "r²SCAN", "program": "our DFT code", "known_error": "On alloys and other crystals with few anions or none in our tests, it missed measured formation enthalpies by 0.05 eV per atom and volumes by 1.5% on average. Its competing phases and elements may have used any of our builds. Put on one zero, their energies agreed within 0.13 meV per atom in nine of ten, but about one magnetic run in fifty ended in another state."}, "notes": ["A learned potential took the relaxation's first steps, and DFT finished it. No distortion of lower symmetry was looked for, except any that an order of spins or orbitals brings, so the crystal may be unstable against one.", "The values with spin–orbit coupling rest on a further run, with no atom moved. All the others leave it out. In our tests on six compounds, our DFT code and VASP differed by 0.01 eV per atom on average in the coupling's effect on the formation energy.", "The hull is built from a list of measured and predicted phases of these elements, in the same method. Most of those were relaxed by a learned potential and then loosely by DFT, which in a few left the potential's cell as it was.", "In our tests the cohesive energies of 22 transition metals missed by 0.4 eV per atom on average, and a compound carries its elements' errors in proportion.", "The states at the Fermi level are averaged over about 0.1 eV.", "The formation energy is relative to bcc Nb, bcc V and bcc W.", "Our list of phases has no other structure of this formula, so none was compared."], "structure": {"cell": {"a": 4.391, "c": 13.71}, "sites": [["Nb", "3a", 0, 0, 0], ["V", "6c", 0, 0, 0.2022], ["W", "6c", 0, 0, 0.4036]], "relaxed_in": "r²SCAN", "before_relaxation": {"source": "a calculated one from the Alexandria database", "space_group": "R-3m", "cell": {"a": 4.441, "c": 13.65}, "sites": [["Nb", "3a", 0, 0, 0], ["V", "6c", 0, 0, 0.2018], ["W", "6c", 0, 0, 0.4032]]}}, "values": {"formation_energy_eV_per_atom": -0.017, "energy_above_hull_meV_per_atom": 74, "cohesive_energy_eV_per_atom": 6.36, "band_gap_eV": 0.0, "states_at_fermi_level_per_eV_per_atom": 1.07, "unenhanced_sommerfeld_coefficient_mJ_per_K2_per_mol_of_atoms": 2.52, "density_g_per_cm3": 12.24, "volume_Å3_per_atom": 15.26, "magnetic_order": "none", "formation_energy_with_spin_orbit_eV_per_atom": -0.003, "band_gap_with_spin_orbit_eV": 0.0, "states_at_fermi_level_with_spin_orbit_per_eV_per_atom": 1.05, "dimensions_of_bonding": 3, "is_polar": false, "nearest_neighbours_Å": {"W–W": 2.64, "V–W": 2.67, "Nb–W": 2.71}, "neighbours": {"Nb": "6 W at 2.71 Å and 8 V (2 at 2.77 and 6 at 3.11 Å)", "V": "7 W (3 at 2.67, 1 at 2.76 and 3 at 3.11 Å), 3 V at 2.72 Å and 4 Nb (1 at 2.77 and 3 at 3.11 Å)", "W": "4 W (1 at 2.64 and 3 at 3.18 Å), 7 V (3 at 2.67, 1 at 2.76 and 3 at 3.11 Å) and 3 Nb at 2.71 Å"}, "lowest_mixture_of_other_formulas": [{"formula": "Nb2V3W", "space_group": "R-3m", "share_of_atoms": 0.514, "formation_energy_eV_per_atom": -0.089, "structure_is_from": "Alexandria"}, {"formula": "VW2", "space_group": "I4/mmm", "share_of_atoms": 0.429, "formation_energy_eV_per_atom": -0.096, "structure_is_from": "OQMD"}, {"formula": "NbW", "space_group": "Fd-3m", "share_of_atoms": 0.057, "formation_energy_eV_per_atom": -0.058, "structure_is_from": "OQMD"}], "energy_above_that_mixture_meV_per_atom": 74}, "notes_on_the_results": {"notes": ["No lower state came from starting with parallel or opposed spins. The first, coarse run had moments, which died in the relaxation."]}, "run_times": {"relaxation_and_ground_state": ["The learned potential PET-OMat, first guess at the structure, which DFT may not use (5 atoms): 8 s on 4 vCPUs (AMD EPYC).", "Our DFT code, r²SCAN single point, 15 runs: from 5 s (5 atoms, 448 k-points, light settings) to 20 s (10 atoms, 256 k-points, spin-polarised, light settings) on 4 vCPUs (AMD EPYC), summing to 2.5 min.", "Our DFT code, r²SCAN single point, 2 runs (10 atoms, spin-polarised, light settings): 13 s (224 k-points) and 14 s (256 k-points) on 16 vCPUs (AMD EPYC).", "Our DFT code, r²SCAN relaxation, 3 runs (5 atoms): from 11 s (11×11×11 k-mesh, 5 steps) to 16 s (675 k-points, spin-polarised, 9 steps) on 16 vCPUs (AMD EPYC), summing to 41 s.", "Our DFT code, r²SCAN single point with band energies (5 atoms, 675 k-points, bands at 292 k-points): 11 s on 4 vCPUs (AMD EPYC).", "Our DFT code, r²SCAN single point with density of states (5 atoms, 245 k-points, 1,960-point k-mesh for the density of states): 12 s on 4 vCPUs (AMD EPYC).", "Our DFT code, r²SCAN+SOC single point with density of states (5 atoms, 245 k-points, 1,960-point k-mesh for the density of states): 12 s on 16 vCPUs (AMD EPYC).", "Together these used 33 vCPU-minutes."]}}